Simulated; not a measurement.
{"material": "amorphous Ba₀.₆In₀.₄O₁.₂ on 4H-SiC", "family": "amorphous insulators on GaN and silicon carbide", "design": {"channel": "4H-SiC", "host": "Ba", "guest": "In", "share": 0.4, "nitrogen": 0}, "what": "one periodic stack of amorphous Ba₀.₆In₀.₄O₁.₂ and 4H-SiC(0001), with two interfaces", "formula": "Ba24In16C120H24O60Si120", "method": "Quenched from the melt with the learned potential PET-MAD, and partly relaxed in r²SCAN with the channel's inner planes held. The barriers use this stack's line-up, HSE06 edges for the channel, and dielectric-dependent PBE0 edges for the vibrating glass. The channel is two mirrored halves, whose backs are capped with hydrogen and face each other across a gap.", "check_against_measurements": {"summary": "Barriers for holes were compared with 18 photoemission values from three groups, mostly of simple oxides on GaN. A change of insulator within one group's values was 0.63 eV off, against 1.03 eV for predicting no change, but among the metal oxides alone it was hardly better than predicting no change. Barriers for electrons failed the same check (1.6 eV off, no better than no change), and oxynitrides, the interface's own dipole and the other properties are unchecked.", "properties": {"barrier for holes": {"bar": "missed, with an error in a change of 0.63 eV, where 0.5 was allowed and predicting no change gives 1.03", "least_change_taken_as_resolved": "0.65 eV"}}, "failed": {"barrier for electrons": "an error in a change of 1.63 eV, against a bar of 0.50 and 1.60 for predicting no change"}}, "known_limit": "Against 12 measured cases on GaN and SiC, ten of this method's conduction edges were within about 0.8 eV, as often high as low. MgO's was about 3 eV too low, and that of an oxide of Al and Ti 1.5 eV too high. So a change in the barrier for electrons between insulators was no better than predicting none.", "caveats": ["By our own rule, a cell is partly crystallised if its cations' strongest Bragg peak is over half a perfect crystal's. Glassy ones have 0.15 to 0.4 of it, and some lie between.", "The hybrid's gaps of these glasses can miss those of real films by about 2 eV either way. Silica's is 9.9 eV against a measured 8.9 (Afanas'ev and Stesmans, 2000), and MgO's barriers on GaN are 2.3 eV for holes and 0.1 for electrons, against a measured 1.2 and 2.8 (Supardan and colleagues, 2019)."], "quench_ps": 13.8, "partly_crystallised": false, "strongest_bragg_peak_of_the_cations": 0.225, "barriers_ev": {"electrons": -1.726, "holes": 2.297}, "r2scan_gap_at_one_k_point_ev": 0.972, "largest_force_left_ev_angstrom": 0.292, "structure_from_learned_potential": {"lattice_angstrom": [[9.228, 5.328, 0.0], [-9.228, 5.328, 0.0], [0.0, 0.0, 49.553]], "sites_fractional": [["Si", 0.999, 0.5053, 0.5539], ["Si", 0.1698, 0.8373, 0.5538], ["Si", 0.0015, 0.0036, 0.5547], ["Si", 0.1706, 0.3318, 0.5547], ["Si", 0.3337, 0.6693, 0.5545], ["Si", 0.3307, 0.1651, 0.5545], ["Si", 0.4985, 0.4999, 0.5437], ["Si", 0.6621, 0.8319, 0.5543], ["Si", 0.4999, 0.0008, 0.5537], ["Si", 0.6679, 0.3443, 0.5535], ["Si", 0.8365, 0.6699, 0.5536], ["Si", 0.8334, 0.1727, 0.5559], ["C", 0.1684, 0.6694, 0.5406], ["C", 0.3347, 0.0023, 0.5403], ["C", 0.1672, 0.1666, 0.5402], ["C", 0.3326, 0.5029, 0.5399], ["C", 0.499, 0.8339, 0.5403], ["C", 0.4961, 0.3315, 0.5393], ["C", 0.6677, 0.6674, 0.5399], ["C", 0.8315, 0.0013, 0.5419], ["C", 0.6665, 0.172, 0.5414], ["C", 0.8343, 0.5044, 0.5395], ["C", 0.0017, 0.8365, 0.5408], ["C", 0.0029, 0.3366, 0.5417], ["Si", 0.167, 0.6675, 0.5028], ["Si", 0.3331, 1.0, 0.5027], ["Si", 0.166, 0.1658, 0.5028], ["Si", 0.3316, 0.5005, 0.5016], ["Si", 0.4997, 0.834, 0.5027], ["Si", 0.499, 0.3313, 0.5014], ["Si", 0.6683, 0.6681, 0.5015], ["Si", 0.833, 0.001, 0.5035], ["Si", 0.6672, 0.1677, 0.5032], ["Si", 0.8342, 0.5007, 0.5023], ["Si", 0.0009, 0.834, 0.5029], ["Si", 0.9999, 0.3332, 0.5034], ["C", 0.1667, 0.5, 0.4896], ["C", 0.3333, 0.8333, 0.4896], ["C", 0.1667, 1.0, 0.4896], ["C", 0.3333, 0.3333, 0.4896], ["C", 0.5, 0.6667, 0.4896], ["C", 0.5, 0.1667, 0.4896], ["C", 0.6667, 0.5, 0.4896], ["C", 0.8333, 0.8333, 0.4896], ["C", 0.6667, 1.0, 0.4896], ["C", 0.8333, 0.3333, 0.4896], ["C", 0.0, 0.6667, 0.4896], ["C", 0.0, 0.1667, 0.4896], ["Si", 0.1667, 0.5, 0.4514], ["Si", 0.3333, 0.8333, 0.4514], ["Si", 0.1667, 1.0, 0.4514], ["Si", 0.3333, 0.3333, 0.4514], ["Si", 0.5, 0.6667, 0.4514], ["Si", 0.5, 0.1667, 0.4514], ["Si", 0.6667, 0.5, 0.4514], ["Si", 0.8333, 0.8333, 0.4514], ["Si", 0.6667, 1.0, 0.4514], ["Si", 0.8333, 0.3333, 0.4514], ["Si", 0.0, 0.6667, 0.4514], ["Si", 0.0, 0.1667, 0.4514], ["C", 0.1667, 0.6667, 0.4387], ["C", 0.3333, 0.0, 0.4387], ["C", 0.1667, 0.1667, 0.4387], ["C", 0.3333, 0.5, 0.4387], ["C", 0.5, 0.8333, 0.4387], ["C", 0.5, 0.3333, 0.4387], ["C", 0.6667, 0.6667, 0.4387], ["C", 0.8333, 0.0, 0.4387], ["C", 0.6667, 0.1667, 0.4387], ["C", 0.8333, 0.5, 0.4387], ["C", 0.0, 0.8333, 0.4387], ["C", 0.0, 0.3333, 0.4387], ["Si", 0.1667, 0.6667, 0.4006], ["Si", 0.3333, 0.0, 0.4006], ["Si", 0.1667, 0.1667, 0.4006], ["Si", 0.3333, 0.5, 0.4006], ["Si", 0.5, 0.8333, 0.4006], ["Si", 0.5, 0.3333, 0.4006], ["Si", 0.6667, 0.6667, 0.4006], ["Si", 0.8333, 0.0, 0.4006], ["Si", 0.6667, 0.1667, 0.4006], ["Si", 0.8333, 0.5, 0.4006], ["Si", 0.0, 0.8333, 0.4006], ["Si", 0.0, 0.3333, 0.4006], ["C", 1.0, 0.5, 0.388], ["C", 0.1667, 0.8333, 0.388], ["C", 0.0, 0.0, 0.388], ["C", 0.1667, 0.3333, 0.388], ["C", 0.3333, 0.6667, 0.388], ["C", 0.3333, 0.1667, 0.388], ["C", 0.5, 0.5, 0.388], ["C", 0.6667, 0.8333, 0.388], ["C", 0.5, 1.0, 0.388], ["C", 0.6667, 0.3333, 0.388], ["C", 0.8333, 0.6667, 0.388], ["C", 0.8333, 0.1667, 0.388], ["Si", 1.0, 0.5, 0.3498], ["Si", 0.1667, 0.8333, 0.3498], ["Si", 0.0, 0.0, 0.3498], ["Si", 0.1667, 0.3333, 0.3498], ["Si", 0.3333, 0.6667, 0.3498], ["Si", 0.3333, 0.1667, 0.3498], ["Si", 0.5, 0.5, 0.3498], ["Si", 0.6667, 0.8333, 0.3498], ["Si", 0.5, 1.0, 0.3498], ["Si", 0.6667, 0.3333, 0.3498], ["Si", 0.8333, 0.6667, 0.3498], ["Si", 0.8333, 0.1667, 0.3498], ["C", 0.1667, 0.6667, 0.3371], ["C", 0.3333, 0.0, 0.3371], ["C", 0.1667, 0.1667, 0.3371], ["C", 0.3333, 0.5, 0.3371], ["C", 0.5, 0.8333, 0.3371], ["C", 0.5, 0.3333, 0.3371], ["C", 0.6667, 0.6667, 0.3371], ["C", 0.8333, 0.0, 0.3371], ["C", 0.6667, 0.1667, 0.3371], ["C", 0.8333, 0.5, 0.3371], ["C", 0.0, 0.8333, 0.3371], ["C", 0.0, 0.3333, 0.3371], ["H", 0.1667, 0.6667, 0.3155], ["H", 0.3333, 0.0, 0.3155], ["H", 0.1667, 0.1667, 0.3155], ["H", 0.3333, 0.5, 0.3155], ["H", 0.5, 0.8333, 0.3155], ["H", 0.5, 0.3333, 0.3155], ["H", 0.6667, 0.6667, 0.3155], ["H", 0.8333, 0.0, 0.3155], ["H", 0.6667, 0.1667, 0.3155], ["H", 0.8333, 0.5, 0.3155], ["H", 0.0, 0.8333, 0.3155], ["H", 0.0, 0.3333, 0.3155], ["Si", 0.9979, 0.5042, 0.9992], ["Si", 0.1626, 0.8335, 0.9986], ["Si", 0.0052, 0.0085, 0.9988], ["Si", 0.1701, 0.3376, 0.0001], ["Si", 0.3328, 0.67, 0.9978], ["Si", 0.3351, 0.1664, 0.0007], ["Si", 0.5009, 0.4996, 0.9973], ["Si", 0.6697, 0.837, 0.997], ["Si", 0.5004, 0.9988, 0.0013], ["Si", 0.6636, 0.3283, 0.9992], ["Si", 0.832, 0.6681, 0.9992], ["Si", 0.8385, 0.1704, 0.9987], ["C", 0.1657, 0.6687, 0.0123], ["C", 0.3313, 0.9981, 0.0138], ["C", 0.1702, 0.171, 0.0133], ["C", 0.3365, 0.5042, 0.012], ["C", 0.5021, 0.8332, 0.0123], ["C", 0.5008, 0.3346, 0.0128], ["C", 0.6654, 0.6683, 0.0117], ["C", 0.8351, 0.0026, 0.012], ["C", 0.6689, 0.1654, 0.0128], ["C", 0.8303, 0.4996, 0.0126], ["C", 0.9993, 0.8363, 0.0123], ["C", 0.0016, 0.3374, 0.0126], ["Si", 0.1666, 0.6671, 0.05], ["Si", 0.333, 0.9992, 0.0509], ["Si", 0.1672, 0.1673, 0.0506], ["Si", 0.3345, 0.5012, 0.0499], ["Si", 0.5005, 0.8331, 0.0501], ["Si", 0.5003, 0.3343, 0.0503], ["Si", 0.666, 0.667, 0.0497], ["Si", 0.8332, 0.0, 0.0499], ["Si", 0.667, 0.1662, 0.0505], ["Si", 0.8327, 0.4999, 0.0502], ["Si", 1.0, 0.8339, 0.0501], ["Si", 0.0002, 0.3341, 0.0503], ["C", 0.1667, 0.5, 0.0634], ["C", 0.3333, 0.8333, 0.0634], ["C", 0.1667, 1.0, 0.0634], ["C", 0.3333, 0.3333, 0.0634], ["C", 0.5, 0.6667, 0.0634], ["C", 0.5, 0.1667, 0.0634], ["C", 0.6667, 0.5, 0.0634], ["C", 0.8333, 0.8333, 0.0634], ["C", 0.6667, 1.0, 0.0634], ["C", 0.8333, 0.3333, 0.0634], ["C", 0.0, 0.6667, 0.0634], ["C", 0.0, 0.1667, 0.0634], ["Si", 0.1667, 0.5, 0.1016], ["Si", 0.3333, 0.8333, 0.1016], ["Si", 0.1667, 1.0, 0.1016], ["Si", 0.3333, 0.3333, 0.1016], ["Si", 0.5, 0.6667, 0.1016], ["Si", 0.5, 0.1667, 0.1016], ["Si", 0.6667, 0.5, 0.1016], ["Si", 0.8333, 0.8333, 0.1016], ["Si", 0.6667, 1.0, 0.1016], ["Si", 0.8333, 0.3333, 0.1016], ["Si", 0.0, 0.6667, 0.1016], ["Si", 0.0, 0.1667, 0.1016], ["C", 0.1667, 0.6667, 0.1143], ["C", 0.3333, 0.0, 0.1143], ["C", 0.1667, 0.1667, 0.1143], ["C", 0.3333, 0.5, 0.1143], ["C", 0.5, 0.8333, 0.1143], ["C", 0.5, 0.3333, 0.1143], ["C", 0.6667, 0.6667, 0.1143], ["C", 0.8333, 0.0, 0.1143], ["C", 0.6667, 0.1667, 0.1143], ["C", 0.8333, 0.5, 0.1143], ["C", 0.0, 0.8333, 0.1143], ["C", 0.0, 0.3333, 0.1143], ["Si", 0.1667, 0.6667, 0.1524], ["Si", 0.3333, 0.0, 0.1524], ["Si", 0.1667, 0.1667, 0.1524], ["Si", 0.3333, 0.5, 0.1524], ["Si", 0.5, 0.8333, 0.1524], ["Si", 0.5, 0.3333, 0.1524], ["Si", 0.6667, 0.6667, 0.1524], ["Si", 0.8333, 0.0, 0.1524], ["Si", 0.6667, 0.1667, 0.1524], ["Si", 0.8333, 0.5, 0.1524], ["Si", 0.0, 0.8333, 0.1524], ["Si", 0.0, 0.3333, 0.1524], ["C", 1.0, 0.5, 0.165], ["C", 0.1667, 0.8333, 0.165], ["C", 0.0, 0.0, 0.165], ["C", 0.1667, 0.3333, 0.165], ["C", 0.3333, 0.6667, 0.165], ["C", 0.3333, 0.1667, 0.165], ["C", 0.5, 0.5, 0.165], ["C", 0.6667, 0.8333, 0.165], ["C", 0.5, 1.0, 0.165], ["C", 0.6667, 0.3333, 0.165], ["C", 0.8333, 0.6667, 0.165], ["C", 0.8333, 0.1667, 0.165], ["Si", 1.0, 0.5, 0.2032], ["Si", 0.1667, 0.8333, 0.2032], ["Si", 0.0, 0.0, 0.2032], ["Si", 0.1667, 0.3333, 0.2032], ["Si", 0.3333, 0.6667, 0.2032], ["Si", 0.3333, 0.1667, 0.2032], ["Si", 0.5, 0.5, 0.2032], ["Si", 0.6667, 0.8333, 0.2032], ["Si", 0.5, 1.0, 0.2032], ["Si", 0.6667, 0.3333, 0.2032], ["Si", 0.8333, 0.6667, 0.2032], ["Si", 0.8333, 0.1667, 0.2032], ["C", 0.1667, 0.6667, 0.216], ["C", 0.3333, 0.0, 0.216], ["C", 0.1667, 0.1667, 0.216], ["C", 0.3333, 0.5, 0.216], ["C", 0.5, 0.8333, 0.216], ["C", 0.5, 0.3333, 0.216], ["C", 0.6667, 0.6667, 0.216], ["C", 0.8333, 0.0, 0.216], ["C", 0.6667, 0.1667, 0.216], ["C", 0.8333, 0.5, 0.216], ["C", 0.0, 0.8333, 0.216], ["C", 0.0, 0.3333, 0.216], ["H", 0.1667, 0.6667, 0.2376], ["H", 0.3333, 0.0, 0.2376], ["H", 0.1667, 0.1667, 0.2376], ["H", 0.3333, 0.5, 0.2376], ["H", 0.5, 0.8333, 0.2376], ["H", 0.5, 0.3333, 0.2376], ["H", 0.6667, 0.6667, 0.2376], ["H", 0.8333, 0.0, 0.2376], ["H", 0.6667, 0.1667, 0.2376], ["H", 0.8333, 0.5, 0.2376], ["H", 0.0, 0.8333, 0.2376], ["H", 0.0, 0.3333, 0.2376], ["In", 0.2029, 0.4862, 0.7152], ["O", 0.8259, 0.2561, 0.6586], ["O", 0.7835, 0.6, 0.8228], ["Ba", 0.507, 0.1439, 0.6838], ["In", 0.3478, 0.8254, 0.6128], ["Ba", 0.6144, 0.2007, 0.6188], ["In", 0.8544, 0.7764, 0.6629], ["O", 0.1342, 0.2688, 0.7015], ["O", 0.4987, 0.4351, 0.8947], ["O", 0.1721, 0.4131, 0.913], ["O", 0.4351, 0.0558, 0.7816], ["O", 0.0965, 0.201, 0.6436], ["O", 0.8471, 0.9649, 0.6829], ["O", 0.4649, 0.6725, 0.8294], ["O", 0.7031, 0.3777, 0.7024], ["O", 0.3384, 0.1515, 0.9686], ["Ba", 0.8032, 0.9812, 0.6199], ["Ba", 0.5902, 0.2738, 0.8073], ["O", 0.9881, 0.5077, 0.9666], ["O", 0.3355, 0.6829, 0.9658], ["O", 0.2934, 0.0441, 0.7146], ["Ba", 0.0335, 0.9913, 0.7252], ["O", 0.8313, 0.6688, 0.967], ["Ba", 0.6562, 0.5684, 0.7221], ["O", 0.1502, 0.6333, 0.8644], ["Ba", 0.164, 0.0565, 0.8072], ["In", 0.8686, 0.4689, 0.6748], ["O", 0.4201, 0.5876, 0.7203], ["Ba", 0.574, 0.5534, 0.6117], ["O", 0.7117, 0.8504, 0.9013], ["In", 0.0389, 0.281, 0.7796], ["O", 0.6704, 0.7151, 0.766], ["In", 0.0463, 0.4465, 0.8857], ["O", 0.9149, 0.7141, 0.6973], ["Ba", 0.6922, 0.9589, 0.7766], ["In", 0.8268, 0.6933, 0.7855], ["O", 0.3738, 0.2031, 0.8391], ["O", 0.1609, 0.6869, 0.634], ["Ba", 0.3147, 0.4103, 0.8513], ["O", 0.6517, 0.7216, 0.6502], ["O", 0.9239, 0.1125, 0.7539], ["Ba", 0.6932, 0.0498, 0.9258], ["O", 0.6547, 0.3746, 0.5845], ["In", 0.3826, 0.9841, 0.955], ["Ba", 0.9812, 0.5264, 0.8241], ["Ba", 0.8071, 0.2934, 0.7391], ["O", 0.2269, 0.3234, 0.7971], ["O", 0.6734, 0.8459, 0.9645], ["Ba", 0.733, 0.4726, 0.9337], ["O", 0.3321, 0.6593, 0.587], ["O", 0.6462, 0.8032, 0.586], ["O", 0.6517, 0.3029, 0.9674], ["O", 0.2473, 0.7529, 0.7325], ["Ba", 0.0919, 0.4238, 0.6203], ["O", 0.828, 0.5657, 0.6424], ["O", 0.0184, 0.031, 0.9669], ["O", 0.0092, 0.0137, 0.5871], ["O", 0.0197, 0.3169, 0.8518], ["In", 0.301, 0.3171, 0.6676], ["O", 0.3497, 0.1702, 0.6458], ["In", 0.9925, 0.691, 0.612], ["O", 0.0693, 0.508, 0.6877], ["Ba", 0.702, 0.7518, 0.8531], ["Ba", 0.1803, 0.7979, 0.6805], ["O", 0.2007, 0.6864, 0.7971], ["O", 0.3414, 0.1683, 0.5868], ["In", 0.9569, 0.1862, 0.6759], ["Ba", 0.3009, 0.2757, 0.9316], ["In", 0.8376, 0.1462, 0.8357], ["O", 0.6329, 0.1075, 0.8434], ["O", 0.8525, 0.5321, 0.764], ["Ba", 0.4735, 0.6538, 0.9288], ["Ba", 0.3771, 0.592, 0.7789], ["O", 0.8698, 0.9842, 0.8209], ["In", 0.178, 0.0879, 0.6171], ["O", 0.1768, 0.8428, 0.5867], ["O", 0.8701, 0.3424, 0.9115], ["In", 0.0201, 0.3648, 0.945], ["In", 0.0858, 0.6674, 0.7614], ["O", 0.9898, 0.52, 0.5859], ["O", 0.5003, 0.4905, 0.9647], ["O", 0.1662, 0.8446, 0.9659], ["Ba", 0.9092, 0.8593, 0.9335], ["O", 0.4971, 0.9906, 0.5863], ["O", 0.2017, 0.3404, 0.5861], ["In", 0.383, 0.9724, 0.7436], ["O", 0.8296, 0.1819, 0.5882], ["O", 0.4422, 0.0455, 0.9161], ["Ba", 0.5308, 0.2235, 0.8787], ["O", 0.5843, 0.0262, 0.7263], ["O", 0.0362, 0.8405, 0.7711], ["Ba", 0.5558, 0.8211, 0.6873], ["O", 0.8505, 0.2597, 0.7979], ["O", 0.8501, 0.1825, 0.9661], ["O", 0.0285, 0.8807, 0.6361], ["O", 0.0948, 0.457, 0.7527], ["O", 0.1724, 0.3423, 0.9676], ["Ba", 0.3654, 0.8314, 0.8389], ["O", 0.4689, 0.9257, 0.6476], ["O", 0.831, 0.6795, 0.5859]]}, "structure_after_r2scan": {"lattice_angstrom": [[9.228, 5.328, 0.0], [-9.228, 5.328, 0.0], [0.0, 0.0, 49.553]], "sites_fractional": [["Si", 0.9994, 0.5045, 0.5532], ["Si", 0.1702, 0.8355, 0.5532], ["Si", 0.9989, 0.0003, 0.5541], ["Si", 0.1702, 0.3271, 0.5548], ["Si", 0.3326, 0.6648, 0.5537], ["Si", 0.3326, 0.1635, 0.5538], ["Si", 0.4984, 0.4983, 0.5438], ["Si", 0.6611, 0.8288, 0.5539], ["Si", 0.5002, 0.9975, 0.5531], ["Si", 0.6687, 0.3436, 0.5526], ["Si", 0.8366, 0.6685, 0.5533], ["Si", 0.8334, 0.1718, 0.5554], ["C", 0.1684, 0.668, 0.5404], ["C", 0.3354, 0.0006, 0.5404], ["C", 0.1667, 0.1633, 0.5406], ["C", 0.331, 0.4982, 0.5403], ["C", 0.4983, 0.8309, 0.5402], ["C", 0.4964, 0.3303, 0.5393], ["C", 0.6677, 0.6658, 0.54], ["C", 0.8304, 0.9998, 0.5421], ["C", 0.6663, 0.1704, 0.5417], ["C", 0.835, 0.5035, 0.5394], ["C", 0.0017, 0.8351, 0.5409], ["C", 0.0039, 0.3354, 0.5422], ["Si", 0.1672, 0.6674, 0.5025], ["Si", 0.3332, 0.9998, 0.5024], ["Si", 0.1659, 0.1652, 0.5026], ["Si", 0.3315, 0.4995, 0.5015], ["Si", 0.4995, 0.8334, 0.5024], ["Si", 0.4989, 0.3313, 0.5011], ["Si", 0.668, 0.6674, 0.5014], ["Si", 0.8326, 0.0006, 0.5033], ["Si", 0.6671, 0.1673, 0.503], ["Si", 0.8343, 0.5006, 0.5021], ["Si", 0.0008, 0.8336, 0.5027], ["Si", 0.0004, 0.333, 0.5034], ["C", 0.1667, 0.5, 0.4896], ["C", 0.3333, 0.8333, 0.4896], ["C", 0.1667, 1.0, 0.4896], ["C", 0.3333, 0.3333, 0.4896], ["C", 0.5, 0.6667, 0.4896], ["C", 0.5, 0.1667, 0.4896], ["C", 0.6667, 0.5, 0.4896], ["C", 0.8333, 0.8333, 0.4896], ["C", 0.6667, 1.0, 0.4896], ["C", 0.8333, 0.3333, 0.4896], ["C", 0.0, 0.6667, 0.4896], ["C", 0.0, 0.1667, 0.4896], ["Si", 0.1667, 0.5, 0.4514], ["Si", 0.3333, 0.8333, 0.4514], ["Si", 0.1667, 1.0, 0.4514], ["Si", 0.3333, 0.3333, 0.4514], ["Si", 0.5, 0.6667, 0.4514], ["Si", 0.5, 0.1667, 0.4514], ["Si", 0.6667, 0.5, 0.4514], ["Si", 0.8333, 0.8333, 0.4514], ["Si", 0.6667, 1.0, 0.4514], ["Si", 0.8333, 0.3333, 0.4514], ["Si", 0.0, 0.6667, 0.4514], ["Si", 0.0, 0.1667, 0.4514], ["C", 0.1667, 0.6667, 0.4387], ["C", 0.3333, 0.0, 0.4387], ["C", 0.1667, 0.1667, 0.4387], ["C", 0.3333, 0.5, 0.4387], ["C", 0.5, 0.8333, 0.4387], ["C", 0.5, 0.3333, 0.4387], ["C", 0.6667, 0.6667, 0.4387], ["C", 0.8333, 0.0, 0.4387], ["C", 0.6667, 0.1667, 0.4387], ["C", 0.8333, 0.5, 0.4387], ["C", 0.0, 0.8333, 0.4387], ["C", 0.0, 0.3333, 0.4387], ["Si", 0.1667, 0.6667, 0.4006], ["Si", 0.3333, 0.0, 0.4006], ["Si", 0.1667, 0.1667, 0.4006], ["Si", 0.3333, 0.5, 0.4006], ["Si", 0.5, 0.8333, 0.4006], ["Si", 0.5, 0.3333, 0.4006], ["Si", 0.6667, 0.6667, 0.4006], ["Si", 0.8333, 0.0, 0.4006], ["Si", 0.6667, 0.1667, 0.4006], ["Si", 0.8333, 0.5, 0.4006], ["Si", 0.0, 0.8333, 0.4006], ["Si", 0.0, 0.3333, 0.4006], ["C", 1.0, 0.5, 0.388], ["C", 0.1667, 0.8333, 0.388], ["C", 0.0, 0.0, 0.388], ["C", 0.1667, 0.3333, 0.388], ["C", 0.3333, 0.6667, 0.388], ["C", 0.3333, 0.1667, 0.388], ["C", 0.5, 0.5, 0.388], ["C", 0.6667, 0.8333, 0.388], ["C", 0.5, 1.0, 0.388], ["C", 0.6667, 0.3333, 0.388], ["C", 0.8333, 0.6667, 0.388], ["C", 0.8333, 0.1667, 0.388], ["Si", 1.0, 0.5, 0.3498], ["Si", 0.1667, 0.8333, 0.3498], ["Si", 0.0, 0.0, 0.3498], ["Si", 0.1667, 0.3333, 0.3498], ["Si", 0.3333, 0.6667, 0.3498], ["Si", 0.3333, 0.1667, 0.3498], ["Si", 0.5, 0.5, 0.3498], ["Si", 0.6667, 0.8333, 0.3498], ["Si", 0.5, 1.0, 0.3498], ["Si", 0.6667, 0.3333, 0.3498], ["Si", 0.8333, 0.6667, 0.3498], ["Si", 0.8333, 0.1667, 0.3498], ["C", 0.1667, 0.6667, 0.3371], ["C", 0.3333, 0.0, 0.3371], ["C", 0.1667, 0.1667, 0.3371], ["C", 0.3333, 0.5, 0.3371], ["C", 0.5, 0.8333, 0.3371], ["C", 0.5, 0.3333, 0.3371], ["C", 0.6667, 0.6667, 0.3371], ["C", 0.8333, 0.0, 0.3371], ["C", 0.6667, 0.1667, 0.3371], ["C", 0.8333, 0.5, 0.3371], ["C", 0.0, 0.8333, 0.3371], ["C", 0.0, 0.3333, 0.3371], ["H", 0.1667, 0.6667, 0.3155], ["H", 0.3333, 0.0, 0.3155], ["H", 0.1667, 0.1667, 0.3155], ["H", 0.3333, 0.5, 0.3155], ["H", 0.5, 0.8333, 0.3155], ["H", 0.5, 0.3333, 0.3155], ["H", 0.6667, 0.6667, 0.3155], ["H", 0.8333, 0.0, 0.3155], ["H", 0.6667, 0.1667, 0.3155], ["H", 0.8333, 0.5, 0.3155], ["H", 0.0, 0.8333, 0.3155], ["H", 0.0, 0.3333, 0.3155], ["Si", 0.9968, 0.5025, 0.9995], ["Si", 0.156, 0.8271, 0.0003], ["Si", 0.0019, 0.0047, 0.9975], ["Si", 0.1677, 0.3395, 0.9998], ["Si", 0.332, 0.6755, 0.9992], ["Si", 0.3401, 0.1613, 0.9992], ["Si", 0.4974, 0.4962, 0.998], ["Si", 0.6676, 0.8341, 0.9982], ["Si", 0.5036, 0.0003, 0.0091], ["Si", 0.6658, 0.3309, 0.9996], ["Si", 0.8281, 0.6644, 0.9992], ["Si", 0.8372, 0.1676, 0.9995], ["C", 0.1638, 0.6666, 0.0129], ["C", 0.3303, 0.9933, 0.0134], ["C", 0.1719, 0.1693, 0.0108], ["C", 0.335, 0.5063, 0.0115], ["C", 0.5022, 0.833, 0.0136], ["C", 0.4993, 0.3312, 0.0123], ["C", 0.6626, 0.6653, 0.0117], ["C", 0.8343, 0.0002, 0.0117], ["C", 0.6699, 0.1671, 0.0135], ["C", 0.8307, 0.4996, 0.0127], ["C", 0.9956, 0.8345, 0.0121], ["C", 0.9995, 0.3353, 0.0127], ["Si", 0.1654, 0.6657, 0.0507], ["Si", 0.3321, 0.9985, 0.052], ["Si", 0.1678, 0.1675, 0.0498], ["Si", 0.3337, 0.5013, 0.05], ["Si", 0.5007, 0.8323, 0.0518], ["Si", 0.4997, 0.3339, 0.0503], ["Si", 0.666, 0.6663, 0.0499], ["Si", 0.8342, 0.9996, 0.05], ["Si", 0.6684, 0.1675, 0.0518], ["Si", 0.8326, 0.5003, 0.0504], ["Si", 0.9984, 0.833, 0.0502], ["Si", 0.0001, 0.3337, 0.0505], ["C", 0.1667, 0.5, 0.0634], ["C", 0.3333, 0.8333, 0.0634], ["C", 0.1667, 1.0, 0.0634], ["C", 0.3333, 0.3333, 0.0634], ["C", 0.5, 0.6667, 0.0634], ["C", 0.5, 0.1667, 0.0634], ["C", 0.6667, 0.5, 0.0634], ["C", 0.8333, 0.8333, 0.0634], ["C", 0.6667, 1.0, 0.0634], ["C", 0.8333, 0.3333, 0.0634], ["C", 0.0, 0.6667, 0.0634], ["C", 0.0, 0.1667, 0.0634], ["Si", 0.1667, 0.5, 0.1016], ["Si", 0.3333, 0.8333, 0.1016], ["Si", 0.1667, 1.0, 0.1016], ["Si", 0.3333, 0.3333, 0.1016], ["Si", 0.5, 0.6667, 0.1016], ["Si", 0.5, 0.1667, 0.1016], ["Si", 0.6667, 0.5, 0.1016], ["Si", 0.8333, 0.8333, 0.1016], ["Si", 0.6667, 1.0, 0.1016], ["Si", 0.8333, 0.3333, 0.1016], ["Si", 0.0, 0.6667, 0.1016], ["Si", 0.0, 0.1667, 0.1016], ["C", 0.1667, 0.6667, 0.1143], ["C", 0.3333, 0.0, 0.1143], ["C", 0.1667, 0.1667, 0.1143], ["C", 0.3333, 0.5, 0.1143], ["C", 0.5, 0.8333, 0.1143], ["C", 0.5, 0.3333, 0.1143], ["C", 0.6667, 0.6667, 0.1143], ["C", 0.8333, 0.0, 0.1143], ["C", 0.6667, 0.1667, 0.1143], ["C", 0.8333, 0.5, 0.1143], ["C", 0.0, 0.8333, 0.1143], ["C", 0.0, 0.3333, 0.1143], ["Si", 0.1667, 0.6667, 0.1524], ["Si", 0.3333, 0.0, 0.1524], ["Si", 0.1667, 0.1667, 0.1524], ["Si", 0.3333, 0.5, 0.1524], ["Si", 0.5, 0.8333, 0.1524], ["Si", 0.5, 0.3333, 0.1524], ["Si", 0.6667, 0.6667, 0.1524], ["Si", 0.8333, 0.0, 0.1524], ["Si", 0.6667, 0.1667, 0.1524], ["Si", 0.8333, 0.5, 0.1524], ["Si", 0.0, 0.8333, 0.1524], ["Si", 0.0, 0.3333, 0.1524], ["C", 1.0, 0.5, 0.165], ["C", 0.1667, 0.8333, 0.165], ["C", 0.0, 0.0, 0.165], ["C", 0.1667, 0.3333, 0.165], ["C", 0.3333, 0.6667, 0.165], ["C", 0.3333, 0.1667, 0.165], ["C", 0.5, 0.5, 0.165], ["C", 0.6667, 0.8333, 0.165], ["C", 0.5, 1.0, 0.165], ["C", 0.6667, 0.3333, 0.165], ["C", 0.8333, 0.6667, 0.165], ["C", 0.8333, 0.1667, 0.165], ["Si", 1.0, 0.5, 0.2032], ["Si", 0.1667, 0.8333, 0.2032], ["Si", 0.0, 0.0, 0.2032], ["Si", 0.1667, 0.3333, 0.2032], ["Si", 0.3333, 0.6667, 0.2032], ["Si", 0.3333, 0.1667, 0.2032], ["Si", 0.5, 0.5, 0.2032], ["Si", 0.6667, 0.8333, 0.2032], ["Si", 0.5, 1.0, 0.2032], ["Si", 0.6667, 0.3333, 0.2032], ["Si", 0.8333, 0.6667, 0.2032], ["Si", 0.8333, 0.1667, 0.2032], ["C", 0.1667, 0.6667, 0.216], ["C", 0.3333, 0.0, 0.216], ["C", 0.1667, 0.1667, 0.216], ["C", 0.3333, 0.5, 0.216], ["C", 0.5, 0.8333, 0.216], ["C", 0.5, 0.3333, 0.216], ["C", 0.6667, 0.6667, 0.216], ["C", 0.8333, 0.0, 0.216], ["C", 0.6667, 0.1667, 0.216], ["C", 0.8333, 0.5, 0.216], ["C", 0.0, 0.8333, 0.216], ["C", 0.0, 0.3333, 0.216], ["H", 0.1667, 0.6667, 0.2376], ["H", 0.3333, 0.0, 0.2376], ["H", 0.1667, 0.1667, 0.2376], ["H", 0.3333, 0.5, 0.2376], ["H", 0.5, 0.8333, 0.2376], ["H", 0.5, 0.3333, 0.2376], ["H", 0.6667, 0.6667, 0.2376], ["H", 0.8333, 0.0, 0.2376], ["H", 0.6667, 0.1667, 0.2376], ["H", 0.8333, 0.5, 0.2376], ["H", 0.0, 0.8333, 0.2376], ["H", 0.0, 0.3333, 0.2376], ["In", 0.2007, 0.4654, 0.716], ["O", 0.8142, 0.2462, 0.6567], ["O", 0.7416, 0.5404, 0.8195], ["Ba", 0.5346, 0.1345, 0.6793], ["In", 0.3435, 0.8142, 0.6105], ["Ba", 0.6082, 0.1989, 0.6157], ["In", 0.8677, 0.7839, 0.6609], ["O", 0.136, 0.2453, 0.7041], ["O", 0.4577, 0.3554, 0.8973], ["O", 0.1482, 0.3926, 0.9114], ["O", 0.3765, 0.0614, 0.7757], ["O", 0.1043, 0.1972, 0.6464], ["O", 0.8527, 0.9693, 0.6828], ["O", 0.4306, 0.6127, 0.8373], ["O", 0.6978, 0.3699, 0.7013], ["O", 0.3556, 0.1264, 0.967], ["Ba", 0.7919, 0.9795, 0.6185], ["Ba", 0.557, 0.2296, 0.8095], ["O", 0.9958, 0.5141, 0.9668], ["O", 0.3453, 0.7214, 0.9671], ["O", 0.2832, 0.0546, 0.7045], ["Ba", 0.0133, 0.9582, 0.7261], ["O", 0.8201, 0.6601, 0.9666], ["Ba", 0.6473, 0.5595, 0.7176], ["O", 0.0916, 0.609, 0.8646], ["Ba", 0.1488, 0.0149, 0.8076], ["In", 0.8643, 0.4644, 0.6737], ["O", 0.4112, 0.562, 0.7066], ["Ba", 0.5774, 0.5496, 0.6095], ["O", 0.7286, 0.791, 0.9034], ["In", 0.0287, 0.2477, 0.7782], ["O", 0.6499, 0.6777, 0.7642], ["In", 0.0143, 0.4189, 0.8849], ["O", 0.9142, 0.7042, 0.6955], ["Ba", 0.6792, 0.9297, 0.7747], ["In", 0.8055, 0.6507, 0.7836], ["O", 0.352, 0.1404, 0.8425], ["O", 0.1595, 0.6722, 0.6336], ["Ba", 0.2895, 0.3476, 0.8588], ["O", 0.6603, 0.7189, 0.65], ["O", 0.9071, 0.0892, 0.7511], ["Ba", 0.7289, 0.0146, 0.9266], ["O", 0.6577, 0.3764, 0.5839], ["In", 0.3582, 0.9269, 0.9539], ["Ba", 0.9584, 0.4868, 0.8212], ["Ba", 0.8095, 0.2857, 0.7379], ["O", 0.2034, 0.28, 0.7993], ["O", 0.6536, 0.8375, 0.9658], ["Ba", 0.6948, 0.4565, 0.9328], ["O", 0.3282, 0.6469, 0.5865], ["O", 0.6433, 0.7993, 0.5859], ["O", 0.6617, 0.3051, 0.968], ["O", 0.236, 0.7541, 0.7304], ["Ba", 0.0743, 0.4071, 0.6182], ["O", 0.8402, 0.5732, 0.642], ["O", 0.0092, 0.0171, 0.9646], ["O", 0.9997, 0.0063, 0.5871], ["O", 0.9901, 0.2821, 0.8523], ["In", 0.2572, 0.2057, 0.6765], ["O", 0.3881, 0.2178, 0.6465], ["In", 0.9984, 0.6928, 0.6105], ["O", 0.0273, 0.4335, 0.6918], ["Ba", 0.6947, 0.7114, 0.854], ["Ba", 0.183, 0.792, 0.6772], ["O", 0.2025, 0.6711, 0.7987], ["O", 0.3469, 0.1663, 0.5869], ["In", 0.9564, 0.1945, 0.6766], ["Ba", 0.2631, 0.2459, 0.9362], ["In", 0.8183, 0.1082, 0.8342], ["O", 0.6092, 0.0602, 0.8416], ["O", 0.8655, 0.5097, 0.7646], ["Ba", 0.4672, 0.6428, 0.9317], ["Ba", 0.3691, 0.5501, 0.7886], ["O", 0.8369, 0.938, 0.8196], ["In", 0.176, 0.111, 0.6131], ["O", 0.18, 0.8416, 0.5865], ["O", 0.8425, 0.321, 0.9116], ["In", 0.9981, 0.3571, 0.9449], ["In", 0.0949, 0.6594, 0.7626], ["O", 0.9909, 0.5206, 0.5855], ["O", 0.4869, 0.4777, 0.9652], ["O", 0.1517, 0.8329, 0.9672], ["Ba", 0.9579, 0.829, 0.9328], ["O", 0.4987, 0.9848, 0.5861], ["O", 0.1945, 0.32, 0.5872], ["In", 0.3676, 0.979, 0.7387], ["O", 0.8313, 0.1837, 0.5882], ["O", 0.4564, 0.9606, 0.9181], ["Ba", 0.5174, 0.1632, 0.8831], ["O", 0.5703, 0.0232, 0.7258], ["O", 0.0145, 0.8103, 0.7713], ["Ba", 0.5581, 0.8149, 0.684], ["O", 0.8369, 0.2211, 0.7962], ["O", 0.8425, 0.1744, 0.9667], ["O", 0.056, 0.8953, 0.6372], ["O", 0.1127, 0.4437, 0.7544], ["O", 0.1665, 0.3557, 0.9671], ["Ba", 0.3384, 0.7856, 0.8449], ["O", 0.4596, 0.912, 0.6466], ["O", 0.8319, 0.6793, 0.586]]}, "definitions": "The barrier for holes is the channel's valence edge less the insulator's, and that for electrons is the insulator's conduction edge less the channel's. By our own rule, the glass's valence edge passes over one filled level for every 20 anions, which in oxides usually puts it 0.2 to 0.7 eV under the highest, and with nitrogen can put it further. Its conduction edge passes over up to as many empty levels that are spread over fewer than ten atoms.", "run_times": ["r²SCAN and HSE06 on the channel's crystal (8 atoms): 8 s on 16 vCPUs (Intel Xeon).", "melt, quench and vibrations of the glass with PET-MAD, 6 runs (99 atoms): 694 to 1,998 s each on 4 vCPUs (AMD EPYC, Intel Xeon).", "r²SCAN relaxation of the glass in the DFT code, 6 runs (99 atoms): 405 to 1,136 s each on 16 vCPUs (Intel Xeon).", "levels of the glass in the DFT code, once with HSE06 and twice with dielectric-dependent PBE0, 6 runs (99 atoms): 442 to 890 s each on 16 vCPUs (Intel Xeon).", "melt and quench of the insulator on the channel with PET-MAD, 10 runs (268 atoms): 1,232 to 2,537 s each on 16 vCPUs (AMD EPYC).", "r²SCAN relaxation of the stack in the DFT code, 10 runs (364 atoms): 293 to 583 s each on 16 vCPUs (Intel Xeon)."]}